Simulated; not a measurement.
{"formula": "Ca3SeS2", "space_group": "P-3m1", "property": "point defect", "of": {"defect": "S on Se's site"}, "method": {"name": "r²SCAN supercell at one k-point, searched from several starting structures in PBEsol, corrected for its size, and set against HSE06's band edges", "program": "VASP 6.6.1, with our DFT code for the band edges and the permittivity, and pydefect 0.10.1 for the correction"}, "notes": ["Charges from +2 to −2 were calculated, in a supercell of 54 atoms whose images lie 12.2 Å apart. There, at one mean-value k-point, away from Γ, VASP relaxed 16 defect structures with PBEsol, and then, with r²SCAN, the best at each charge that the defect held. A relaxation stops, often at its first step in the second functional, once it is predicted to gain under 4 meV more in the first or 8 meV in the second, and that gain is counted. One that runs out of steps may have up to 50 meV left. The size correction (after Kumagai and Oba) uses a static permittivity of 10.9 to 11.0 by axis.", "An electron that might trap itself beside it wasn't sought. Only the nearest neighbours are listed, so longer bonds may be left out. HSE06 often makes so wide a gap too narrow, by a few tenths of an eV or, in the widest, by over 2 eV, so levels may lie further from one edge or both than is given, and one just inside the true gap may be missed. The edges' error also passes into the formation energies of charged states, and of those with a shallow or localised carrier.", "The remaining notes are on the crystal's structure and ground state.", "The gap in r²SCAN is typically 20 to 30% too narrow, by our tests."], "caution": "Some of these results are doubtful; see the notes after them.", "structure": {"cell": {"a": 4.083, "c": 10.008}, "sites": [["Ca", "1a", 0, 0, 0], ["Ca", "2d", "1/3", "2/3", 0.3255], ["Se", "1b", 0, 0, 0.5], ["S", "2d", "1/3", "2/3", 0.8372]], "relaxed_in": "r²SCAN", "starting_structure": "a calculated one from the Open Quantum Materials Database"}, "values": {"host_band_gap_eV": 3.11, "stable_charges": [0], "transition_levels": [], "formation_energy_with_fermi_level_at_valence_band_top_eV": {"0": -0.05}, "formation_energy_with_fermi_level_in_mid_gap_eV": -0.05, "growth_for_these_energies": {"favours_the_defect": "most", "chemical_potentials_from_elements_at_0_K_eV": {"S": -0.27, "Se": 0.0}, "in_equilibrium_with": ["the phases into which the crystal would decompose, in its place", "solid CaS from the Materials Project", "solid CaSe from the Materials Project"]}}, "ground_state": {"method": "r²SCAN", "program": "our DFT code", "energy_above_hull_meV_per_atom": 7, "magnetic_order": "none"}, "notes_on_the_results": {"notes": ["Aligned by the mean electrostatic potential, HSE06's valence-band top lies 0.34 eV below r²SCAN's, and its conduction-band bottom 0.21 eV above r²SCAN's, whose gap is 2.57 eV with the supercell's settings. Unless it is said below, a deep level stays put while those edges move, so its depth changes by that edge's shift.", "The defect is neutral at every Fermi level, with no level in the gap.", "At a charge of 0, it has 6 Ca at 2.88 Å, where Se had 6 Ca at 2.93 Å.", "These energies put the crystal 7 meV per atom above its competing phases of other formulas, which is within the functional's error, so it is taken as level with them, which narrows the chemical potentials' range or fixes them.", "With the Fermi level at the valence-band top, the formation energy is 1.62 eV at a charge of +2. By these runs that charge is never stable, and in a larger cell the defect may not keep it.", "When neutral it costs about nothing, so it mixes freely with the host."], "on_the_method": {"known_error": "This sort of defect wasn't checked systematically, but donors' levels deeper than 0.1 eV were 0.4 eV from measured ones on average, and anion vacancies' 0.6 eV; formation energies were 0.5 eV off for Schottky and Frenkel pairs, nearly all in halides, and a like calculation of neutral oxygen vacancies was 0.8 eV off."}}, "run_times": {"this_property": ["Our DFT code, r²SCAN single point (6 atoms, 72 k-points): 5 s on 4 vCPUs (Intel Xeon).", "Our DFT code, HSE06 single point (6 atoms, 72 k-points): 17 s on 16 vCPUs (AMD EPYC).", "Our DFT code, r²SCAN single point with band energies (6 atoms, 144 k-points, bands at 4 k-points): 5 s on 4 vCPUs (Intel Xeon).", "Our DFT code, r²SCAN DFPT Γ-point phonons, permittivity and Born charges with their ground state (6 atoms, 72 k-points, further k-points of its own for the field's response): 41 s on 4 vCPUs (Intel Xeon).", "pydefect, finite-size charge corrections, 17 runs: 2 to 3 s each on 4 vCPUs, summing to 38 s.", "Its runs, timed or not, include those on the perfect crystal, and any on an element, but not those behind its hull of competing phases."]}}